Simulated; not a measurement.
{"defect": "a dangling bond on Ga, backed by three N", "passivant": "Mg in place of the Ga", "place": "0.6 Å into the Al₀.₂₅Ga₀.₇₅N from interface 1, the metal face, (0001), of Al₀.₂₅Ga₀.₇₅N under Si₃N₄", "stack": "Si₃N₄ on the polar faces of Al₀.₂₅Ga₀.₇₅N", "series": ["one dangling bond's passivants (at H160, a dangling bond on Ga, backed by three N) in a stack of Si₃N₄ on the polar faces of Al₀.₂₅Ga₀.₇₅N, by the passivant", "Mg in place of the X (X is the site's own atom), at the dangling bond that H160 leaves in a stack of Si₃N₄ on the polar faces of Al₀.₂₅Ga₀.₇₅N, and in stacks of the same bonding, by the channel's share of Al"], "model": "The clean cell has 292 atoms and is 11.5 × 11.5 Å in the plane. It repeats 12 Å of Al₀.₂₅Ga₀.₇₅N and 11 Å of amorphous Si₃N₄, with no vacuum. In the plane the Al₀.₂₅Ga₀.₇₅N has r²SCAN's lattice constant of GaN (a = 3.184 Å). About a quarter of each plane's cations are Al, at random, but its band edges are an ordered alloy's. The film is one small network of about 3.0 g/cm³, which stands in for the glass. 10% of its atoms are H, which its band edges and permittivity leave out. Interface 1 has ten Ga–N and three Al–N bonds to the film. Interface 2 has seven N–Si bonds to the film, with three threefold N atoms left unbonded to it. Both faces' bonding was chosen by counting electrons, to fill every bond and to offset the crystal's polarisation. In r²SCAN the highest filled level, which lies mostly on N in the film, is 0.5 eV over the channel's valence edge. The cell has one twofold N atom, five fourfold N atoms and one fivefold Si atom. The cell has the bonds of a model of Si₃N₄ on the polar faces of GaN. That is one of 48 networks that were annealed by switching bonds under a model of springs, with 21 H atoms on chosen sorts of site. The learned potential PET-MAD relaxed the lowest, and r²SCAN chose among eight for a low energy, a clean gap, a small field in the channel and a usual density. The cell was aged until 47 anneals and pushes with PET-MAD proposed nothing that r²SCAN put 0.01 eV lower. r²SCAN then relaxed its atoms and its period. A real interface has many local structures, and this is only one.", "method": "Plane-wave PAW DFT in our DFT code, with waves that fade out about a cutoff of 510 eV and end at 561, the one k-point (¼, ¼, ¼) and 0.01 eV of Gaussian smearing. The meta-GGA r²SCAN and the screened hybrid HSE06 each relaxed all the atoms, at a fixed lattice. The learned potential PET-MAD, which knows no charge, relaxed 12 starts of the bare defect and 17 with the passivant, and proposed their forms. Rough neutral single points, and then the relaxed states' orbitals, suggested which charges could be stable with the Fermi level between about 0.0 and 5.2 eV on HSE06's scale below. No charge past ±4 was tried, nor past ±2 in a cell that differs from the clean one only by an O atom or an added H. r²SCAN relaxed the likeliest forms, and any that were built by rule, with the charge +1, 0 or −1 when bare and +2, 0, −1 or −2 with the passivant. HSE06 relaxed the lowest of them, and further starts. Each charge's lowest state was then solved again with a free spin and a search for lower electronic states. A charge counts only if it stays at the defect, and its periodic images are removed by this study's own solution of Komsa and Pasquarello's model for layered dielectrics. The single points are only of the charges that HSE06 holds. So small a cell can't show a shallow level. A layer's band edges are calculated apart, in the same functional on a k-mesh, and lined up by the potential at its inner atoms. They are the bulk material's, and lack a thin layer's confinement, though a monolayer's are those of the lone sheet. A crystal's have r²SCAN's shift from spin–orbit coupling, which nothing else has, and a glass's lie in the tails of its bands. No energy has vibrations or temperature.", "known_errors": "Against 10 measured activation energies of H₂'s reaction with dangling bonds and of the H's loss, with zero-point terms, HSE06 was 0.35 eV off on average (16% of their size). That missed our marks, but beat predicting no change between like cases. The others' mean misses were: HISS 0.36 eV (17%), r²SCAN 0.39 eV (18%). At the Si and Ge of a channel, its barriers counted from H₂ in the gas were on average 0.33 eV too low (21%), and its energies to free an H atom 0.48 eV too high (18%). Some of the measured barriers count from H₂ dissolved in the oxide, which could move that first error by 0.1 eV (6%) either way. Those are all in Si, SiGe, SiC or SiO₂, and no other material's, passivant's or step's energy was checked. r²SCAN's anharmonic X–H stretches were on average 2.6% from 12 measured ones, some of them on free surfaces. That failed our check, as it did no better between like cases than predicting no change. Against 10 measured levels of dangling bonds at Si and SiC under SiO₂, HSE06 was 0.58 eV off on average (28% of the gap). That failed our check, as it did no better between like cases than predicting no change. On Si its +1/0 levels were on average 0.31 eV too low (28%), and its 0/−1 levels 0.13 eV too high (12%). On SiC those of a C adatom over a second-layer C, which may not be the measured centre, were 2.01 eV too high (62%). On the hollow site, which was tried afterwards, its +1/0 level was 0.43 eV too low (13%), and its 0/−1 level 0.92 eV too high (28%). Against 46 measured levels of main-group defects in bulk crystals, placed in the middle of such stacks' channels, HSE06 gave a value for 43, and was 0.13 eV off on average (7% of the gap). That missed our marks, but beat predicting no change between like cases. Against 24 measured levels of transition metals placed likewise, HSE06 was 0.18 eV off on average (13% of the gap). That passed our check. Against 9 measured levels in insulators, which are less surely assigned, HSE06 gave a value for 7, and was 0.54 eV off on average (8% of the insulator's calculated gap), mostly too low. That missed our marks, but beat predicting no change between like cases. Against 36 measured valence offsets at insulators, HSE06 was 0.73 eV off on average (36% of their size), mostly too low. That missed our marks, but beat predicting no change between like cases. HSE06's isotropic hyperfine couplings were a median of 22% from 9 measured ones. That missed our marks, but beat predicting no change between like cases. This stack's HSE06 barrier for holes from Al₀.₂₅Ga₀.₇₅N into amorphous Si₃N₄, at its (0001) face, is 0.83 eV (19% of the latter layer's calculated gap) under one laboratory's measurement. This stack's HSE06 barrier for electrons from Al₀.₂₅Ga₀.₇₅N into amorphous Si₃N₄, at its (0001) face, is 0.70 eV (94%) over one laboratory's measurement. At the nitride's K centre (a dangling bond on Si with three N behind it), HSE06 had the neutral's spin on that Si, as measured, at 6 of 6 sites, and the measured negative U at 2 of 6 sites (with no value at 1). The mean of its two levels was 1.22 eV too low (27% of the gap). This is no independent check. A 4×4 k-mesh moved r²SCAN's formation energies of seven defects by up to 0.03 eV (about 1%) in a stack on Si that is 12 Å wide, and a Si vacancy's by 0.18 eV (about 5%) in one of 11 Å. The search for forms had one round unless the method says two, and it can miss a lower one, above all in a glass. After one round, a harder search put some charge over 0.1 eV lower in r²SCAN in 18 of 70 random defects, by 0.55 eV on average (19% of those formation energies) and up to 1.3. After two, a third round did so in 8 of 50 others, by 0.47 eV on average (23% of those formation energies) and up to 1.0. A state with fewer than two unpaired electrons had our DFT code's light search for lower electronic states, and its standard one lowered none of 180 such states. In 139 defects, VASP's r²SCAN levels on the same structures differed by 0.02 eV on average (0.8% of the first layer's HSE06 gap). In 73 cases drawn at random, a wider search from another seed found a passivated form over 0.1 eV lower in r²SCAN for 21, by up to 3.44 eV (74% of its binding energy). In 69 cases, VASP's r²SCAN binding energy on the same structures differed by 0.03 eV on average (0.5%).", "notes": ["Where a charge has rebonded, that goes into its binding and reaction energies too.", "In HSE06 the valence band of amorphous Si₃N₄ reaches into the gap of Al₀.₂₅Ga₀.₇₅N, to 0.74 eV, so a level or a Fermi level under that lies in that band.", "Bare: In HSE06's charge −1 every held start rebonded, so that the defect left the site at which it was made, or spread into the glass. A level to a charge that stayed includes that rearrangement, which needn't be undone when the carrier returns.", "With the passivant: In HSE06's charge −2 every held start rebonded, so that the defect left the site at which it was made, or spread into the glass. A level to a charge that stayed includes that rearrangement, which needn't be undone when the carrier returns."], "conventions": "Edges, levels and orbitals count from each functional's own valence edge of Al₀.₂₅Ga₀.₇₅N, where that layer comes nearest to the bare defect. A built-in field makes that edge vary with depth, which moves any energy that changes the charge. A binding energy is what it takes to remove the passivant, and a reaction energy is negative where passivation gives energy off. A solid element has its r²SCAN structure, a dense k-mesh, and no spin unless it's Cr, Mn, Fe, Co or Ni. A hybrid's energy for a metal is a doubtful zero, as the program often warned there of an unstable state, and its search lowered Co and Ni by 0.1 to 0.3 eV an atom. An energy at an edge or at mid-gap has the Fermi level there in Al₀.₂₅Ga₀.₇₅N, and each defect in its lowest held charge. Atoms keep their numbers in the clean stack, added ones follow those, and z runs across the layers. Each near atom is at its periodic image nearest the defect, so a bond may cross the cell's edge. An IAO charge is an atom's charge in our DFT code's intrinsic atomic orbitals.", "band_edges_eV": {"HSE06": {"Al₀.₂₅Ga₀.₇₅N": {"valence": 0.0, "conduction": 3.72}, "amorphous Si₃N₄": {"valence": 0.74, "conduction": 5.18}}, "HISS": {"Al₀.₂₅Ga₀.₇₅N": {"valence": 0.0, "conduction": 4.6}, "amorphous Si₃N₄": {"valence": 0.67, "conduction": 5.94}}, "TASK": {"Al₀.₂₅Ga₀.₇₅N": {"valence": 0.0, "conduction": 3.68}, "amorphous Si₃N₄": {"valence": 0.83, "conduction": 5.34}}, "r²SCAN": {"Al₀.₂₅Ga₀.₇₅N": {"valence": 0.0, "conduction": 2.9}, "amorphous Si₃N₄": {"valence": 0.8, "conduction": 4.35}}, "G₀W₀ from HSE06, in the bulk crystal, on HSE06's scale, with no like correction to the defect's levels": {"known_error": "G₀W₀'s edges aren't shown to be better than the hybrids'. It has no vertex terms or vibrations, its gap of Si is 1.41 eV, or 26% over the 1.12 measured at room temperature, and a start from r²SCAN made seven crystals' gaps 6 to 15% narrower.", "Al₀.₂₅Ga₀.₇₅N": {"valence": -0.83, "conduction": 3.66}}}, "reaction_energy_at_mid-gap_eV": {"exchanging atoms with hcp Mg and α-Ga": {"HSE06": -0.7, "HISS": -0.82, "r²SCAN": -0.99}}, "effect on the gap of Al₀.₂₅Ga₀.₇₅N": {"bare, it has a deep level in the gap, with a charge that has rebonded; with the passivant, it has a deep level in the gap, with a charge that has rebonded": ["HSE06", "HISS", "TASK", "r²SCAN"]}, "lowest_held_charges_as_the_Fermi_level_rises_through_that_gap": {"bare": {"HSE06": ["+1", "−1"], "HISS": ["+1", "−1"], "TASK": ["+1", "−1"], "r²SCAN": ["+1", "−1"]}, "passivated": {"HSE06": ["0", "−2"], "HISS": ["0", "−2"], "TASK": ["0", "−2"], "r²SCAN": ["0", "−2"]}}, "charge_transition_levels_eV": {"bare": {"+1/0, which are never the lowest together in HSE06": {"HSE06": 2.89, "HISS": 3.38, "TASK": 2.35, "r²SCAN": 2.19}, "+1/−1": {"HSE06": 2.66, "HISS": 3.15, "TASK": 2.21, "r²SCAN": 2.01}, "0/−1, which are never the lowest together in HSE06": {"HSE06": 2.43, "HISS": 2.92, "TASK": 2.07, "r²SCAN": 1.83}}, "passivated": {"0/−1, which are never the lowest together in HSE06": {"HSE06": 3.7, "HISS": 4.26, "TASK": 3.34, "r²SCAN": 2.98}, "0/−2": {"HSE06": 3.4, "HISS": 3.88, "TASK": 3.06, "r²SCAN": 2.76}, "−1/−2, which are never the lowest together in HSE06": {"HSE06": 3.1, "HISS": 3.49, "TASK": 2.78, "r²SCAN": 2.54}}}, "agreement_of_the_functionals": {"all_give_the_reaction_with_the_elements_one_sign": true}, "bare_at_mid-gap_in_HSE06": [{"charge": "+1", "net_spin_moment_mu_B": 0, "atoms": [{"atom": "Ga137", "bonds_angstrom": {"N121": 1.877, "N132": 1.892, "N124": 1.894}, "bond_angles_degrees": [116.6, 118.7, 121.5], "iao_charge": 0.92, "iao_charge_in_the_clean_stack": 0.7}], "largest_move_of_a_host_atom_angstrom": {"within 5 Å": 0.49, "beyond": 0.08}, "included_correction_for_periodic_images_eV": 0.12}], "passivated_in_HSE06": [{"charge": "0", "net_spin_moment_mu_B": 0, "atoms": [{"atom": "Mg293", "bonds_angstrom": {"N121": 1.989, "N132": 2.007, "N124": 2.011}, "bond_angles_degrees": [113.8, 114.6, 118.6], "iao_charge": 1.63}], "new_bonds_angstrom": {"N121–Mg293": 1.99, "N124–Mg293": 2.01, "N132–Mg293": 2.01}, "largest_move_of_a_host_atom_angstrom": {"within 5 Å": 0.17, "beyond": 0.09}, "included_correction_for_periodic_images_eV": 0.0, "near_atoms_angstrom": {"Mg293": [0.0, 0.0, 0.0], "N121": [-1.88, -0.5, -0.39], "N132": [1.33, -1.43, -0.45], "N124": [0.46, 1.91, -0.42], "N92": [-0.03, 0.07, -2.87], "Al106": [-1.78, -0.48, -2.29], "Al109": [0.45, 1.86, -2.32], "Ga117": [1.32, -1.29, -2.38], "Ga139": [3.01, -0.75, 0.16], "Ga142": [-2.09, -2.27, 0.39], "Ga140": [2.22, 2.32, 0.17], "Al136": [-3.12, 0.78, 0.19], "Ga138": [-0.85, 3.15, 0.33], "Al144": [0.93, -3.16, 0.13], "N272": [2.62, -0.78, 2.01], "N122": [-2.64, 2.57, -0.32], "N126": [-0.84, -3.59, -0.38]}}, {"charge": "−1", "net_spin_moment_mu_B": 1, "atoms": [{"atom": "Mg293", "bonds_angstrom": {"N124": 2.045, "N121": 2.048, "N132": 2.051}, "bond_angles_degrees": [106.3, 109.0, 113.9], "iao_charge": 1.58}, {"atom": "Si201", "bonds_angstrom": {"N272": 1.789, "N278": 1.858, "N241": 1.888, "N157": 2.169}, "bond_angles_degrees": [86.7, 90.2, 98.9, 101.6, 123.0, 134.9], "iao_charge": 1.01, "iao_charge_in_the_clean_stack": 1.4}], "new_bonds_angstrom": {"N121–Mg293": 2.05, "N124–Mg293": 2.04, "N132–Mg293": 2.05}, "largest_move_of_a_host_atom_angstrom": {"within 5 Å": 0.19, "beyond": 0.1}, "hirshfeld_spins": {"Si201": 0.39, "Mg293": 0.12, "N157": 0.12, "N272": 0.08}, "hyperfine_couplings_MHz": [{"atom": "Si201", "isotope": "Si-29", "isotropic": -678.3, "principal_values": [-750.7, -642.8, -641.4]}, {"atom": "N157", "isotope": "N-14", "isotropic": 67.8, "principal_values": [62.1, 62.4, 78.9]}, {"atom": "Si215", "isotope": "Si-29", "isotropic": -47.2, "principal_values": [-52.6, -44.5, -44.4]}, {"atom": "N272", "isotope": "N-14", "isotropic": 36.6, "principal_values": [33.0, 33.3, 43.5]}], "localised_orbitals": [{"eV": 2.5, "spin": "up", "filling": 1.0, "share_on_the_near_atoms": 0.63, "largest_shares": {"Si201": 0.36, "Mg293": 0.12, "N157": 0.11, "N272": 0.09}}], "included_correction_for_periodic_images_eV": 0.09}, {"charge": "−2", "net_spin_moment_mu_B": 0, "atoms": [{"atom": "Mg293", "bonds_angstrom": {"N121": 2.049, "N124": 2.06, "N132": 2.094, "Si201": 2.668}, "bond_angles_degrees": [86.7, 105.7, 107.4, 109.4, 111.5, 132.8], "iao_charge": 1.56}, {"atom": "N157", "bonds_angstrom": {"H158": 1.016, "Si214": 1.729, "Ga140": 1.913}, "bond_angles_degrees": [112.2, 112.4, 117.0], "iao_charge": -0.95, "iao_charge_in_the_clean_stack": -0.85}, {"atom": "Si201", "bonds_angstrom": {"N272": 1.709, "N241": 1.802, "Mg293": 2.668}, "bond_angles_degrees": [97.2, 107.7, 143.7], "iao_charge": 0.6, "iao_charge_in_the_clean_stack": 1.4}, {"atom": "N278", "bonds_angstrom": {"Si231": 1.649, "Si215": 1.673}, "bond_angles_degrees": [91.8], "iao_charge": -1.22, "iao_charge_in_the_clean_stack": -1.15}], "new_bonds_angstrom": {"N121–Mg293": 2.05, "N124–Mg293": 2.06, "N132–Mg293": 2.09, "Si201–Mg293": 2.67}, "broken_bonds_angstrom": {"N157–Si201": 2.8, "Si201–N278": 3.13}, "largest_move_of_a_host_atom_angstrom": {"within 5 Å": 1.17, "beyond": 0.28}, "included_correction_for_periodic_images_eV": 0.42}], "charges_tried_and_not_held_with_the_passivant": {"r²SCAN": {"+2": "a hole lay in the stack's own filled states, wholly or in part"}}, "run_times": ["r²SCAN relaxation in our DFT code (292 atoms): 58 s on 16 vCPUs (AMD EPYC).", "search of the defect's forms with the learned potential PET-MAD, 2 runs (291 atoms): 227 to 244 s each on 16 vCPUs (AMD EPYC).", "r²SCAN single point with a search for lower states in our DFT code, 2 runs (291 to 292 atoms): 137 to 159 s each on 16 vCPUs (AMD EPYC).", "r²SCAN rough single points on the proposed forms in our DFT code, 3 runs (291 atoms): 48 to 85 s each on 16 vCPUs (AMD EPYC).", "r²SCAN relaxation in our DFT code, 5 runs (291 to 292 atoms): 18 to 24 s each on one H200.", "r²SCAN single point with a search for lower states in our DFT code, 2 runs (291 atoms): 16 s each on one H200.", "HSE06 relaxation in our DFT code (292 atoms): 342 s on 16 vCPUs (AMD EPYC).", "HSE06 single point with a search for lower states in our DFT code, 4 runs (291 to 292 atoms): 34 to 50 s each on one H200.", "HSE06 relaxation in our DFT code, 3 runs (291 atoms): 16 to 26 s each on one H200.", "HISS single point with a search for lower states in our DFT code, 4 runs (291 to 292 atoms): 52 to 68 s each on one H200.", "TASK single point with a search for lower states in our DFT code, 3 runs (291 atoms): 16 to 21 s each on one H200.", "TASK single point with a search for lower states in our DFT code (292 atoms): 134 s on 16 vCPUs (AMD EPYC).", "r²SCAN relaxation in our DFT code, 10 runs (291 to 292 atoms): 11 to 25 s each on one H100.", "r²SCAN single point with a search for lower states in our DFT code, 3 runs (291 atoms): 13 to 19 s each on one H100.", "HSE06 relaxation in our DFT code, 3 runs (291 atoms): 16 to 28 s each on one H100.", "HSE06 single point with a search for lower states in our DFT code, 3 runs (291 atoms): 40 to 52 s each on one H100.", "HISS single point with a search for lower states in our DFT code, 3 runs (291 atoms): 50 to 65 s each on one H100.", "TASK single point with a search for lower states in our DFT code, 3 runs (291 atoms): 13 to 20 s each on one H100."]}